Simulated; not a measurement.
{"formula": "Mn2CoIr", "space_group": "I-4m2", "property": "magnetic moments under pressure", "method": {"name": "r²SCAN, from cells of slightly less and more volume with the shape and atoms relaxed, at 0 K", "program": "dft", "known_error": "In our tests of r²SCAN on three strongly magnetic metals, the net moment's fall with pressure was within 12% of the measured one in two of them, but three times too small in YFe₂, and in 29 crystals whose d ln m/d ln V was 1 or more, another meta-GGA found no magnetic order in half, and typically differed by a factor of two in the rest."}, "notes": ["r²SCAN can give V, Cr or Mn moments that are too large, or that the real metal lacks, and may then make it far too soft. In one test, on ten metals in which a third or more of the atoms were of those elements and had at least 1 μB, three bulk moduli were 24 to 43% below the measured ones, and the rest within 18%.", "The values leave out spin–orbit coupling.", "The remaining notes are on the crystal's structure and ground state.", "r²SCAN puts the magnetic metals Cr, Fe and Co too low in energy beside many of their compounds, so one that has been made can seem unstable, most of all where that element is among its competing phases.", "r²SCAN can give a metal moments that are too large, or that the real one lacks, and can choose the wrong order.", "r²SCAN's large moments on Mn made several metals' volumes over 5% too large in our tests."], "values": {"log_moment_slope_with_log_volume": 0.83, "hydrostatic_bulk_modulus_GPa": 157}, "structure": {"cell": {"a": 3.811, "c": 7.205}, "sites": [["Mn", "2a", 0, 0, 0], ["Mn", "2c", 0, 0.5, 0.25], ["Co", "2b", 0, 0, 0.5], ["Ir", "2d", 0, 0.5, 0.75]], "relaxed_in": "r²SCAN", "starting_structure": "a calculated one from the Alexandria database"}, "ground_state": {"method": "r²SCAN", "program": "dft", "energy_above_hull_meV_per_atom": 79, "magnetic_order": "ferrimagnetic"}, "notes_on_the_results": {"notes": ["With 2% less and more volume (steps of 0.02 in ln V), and the shape and atoms relaxed, in the same magnetic order, the pressure changes by +3.28 and −3.00 GPa, which is a bulk modulus of 157 GPa. Each 1% of volume changes a by 0.38% and c by 0.24%.", "The integral of the spin density's size, which is 2.45 μB per atom, changes by −1.71% when squeezed and by +1.60% when stretched, so d ln m/d ln V is 0.83. The net moment changes by −0.019 and +0.014 μB per formula unit.", "The remaining notes are on the crystal's structure and ground state.", "Another structure of this formula, one built by analogy with a form of Mn₂RhIr, in space group Fm-3m, lies 21 meV per atom below the crystal."]}, "run_times": {"this_property": ["r²SCAN relaxation in a fixed cell, 7 runs (4 atoms, 3,888 k-points, spin-polarised, 1 step): 15 to 26 s each on 16 vCPUs, summing to 2.0 min."]}}